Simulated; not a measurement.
{"formula": "Ba2Sb2O5", "space_group": "Pnma", "property": "Mössbauer parameters", "of": {"nucleus": "121Sb"}, "method": {"name": "r²SCAN", "program": "dft", "known_error": "In our tests its isomer shifts missed 16 measured ones by 0.5 mm/s on average, and its quadrupole couplings missed 83 measured ones of various elements, three of them Sb's, by 10% in the median."}, "notes": ["The parameters are for atoms at rest. Velocities are for the γ ray of 37.13 keV. The coupling is eQVzz, for the ground level's tabulated quadrupole moment Q of −543 mb (Stone, IAEA, INDC(NDS)-0833, 2021). A site's number counts its element's sites in the structure's order.", "The isomer shift is against InSb, from the density at the nucleus by a straight line that is fitted to the measured shifts of 16 sites. In our tests that line put InSb itself at +0.47 mm/s, and not at zero. How well it ranks similar crystals hasn't been tested.", "Spin–orbit coupling is left out, which can move the gradients at and beside Sb. In our tests it moved some heavy elements' by next to nothing, and Bi's in Bi₂Se₃ by over half.", "The remaining notes are on the crystal's structure and ground state.", "The gap in r²SCAN is typically 20 to 30% too narrow, by our tests."], "caution": "The crystal's structure or ground state is in some doubt; see the notes after the results.", "structure": {"cell": {"a": 14.55, "b": 6.387, "c": 8.101}, "sites": [["Ba", "4c", 0.0699, 0.25, 0.1248], ["Ba", "4c", 0.0748, 0.25, 0.6256], ["Sb", "4c", 0.3183, 0.25, 0.386], ["Sb", "4c", 0.3218, 0.25, 0.8672], ["O", "4c", 0.2843, 0.25, 0.6274], ["O", "8d", 0.0891, 0.5264, 0.3703], ["O", "8d", 0.0926, 0.5265, 0.8796]], "relaxed_in": "r²SCAN", "starting_structure": "a calculated one from the Materials Project"}, "values": {"sites": {"Sb1": {"isomer_shift_mm_per_s": -0.77, "quadrupole_coupling_mm_per_s": 15.55, "Vzz_1e21_V_per_m2": -35.5, "asymmetry": 0.54, "Vzz_axis": "at 53° to its shortest bond (to O)"}, "Sb2": {"isomer_shift_mm_per_s": -0.77, "quadrupole_coupling_mm_per_s": 15.44, "Vzz_1e21_V_per_m2": -35.2, "asymmetry": 0.54, "Vzz_axis": "at 53° to its shortest bond (to O)"}}, "mean_isomer_shift_mm_per_s": -0.77}, "ground_state": {"method": "r²SCAN", "program": "dft", "energy_above_hull_meV_per_atom": 0, "magnetic_order": "none"}, "notes_on_the_results": {"notes": ["By Löwdin's projections, Sb1's valence shell holds 1.54 s and 2.08 p electrons, of which the p orbital along the axis of Vzz holds 0.93 electrons, and the two across it 0.58 each on average; Sb2's valence shell holds 1.54 s and 2.08 p electrons, of which the p orbital along the axis of Vzz holds 0.93 electrons, and the two across it 0.58 each on average. These counts move charge from anions to cations, so they compare only between sites with like neighbours, and to about 0.03 electron. In our tests such counts followed large changes of a gradient, but not always those of about 10%. In a few test crystals an s electron was worth about −19 mm/s of shift, and a p electron +1.", "The remaining notes are on the crystal's structure and ground state.", "Learned potentials relaxed some other structures of this formula and put them higher, and DFT didn't calculate them, so one may still be lower."]}, "run_times": {"this_property": ["r²SCAN single point with electric field gradients (36 atoms, 60 k-points): 24 s on 16 vCPUs (AMD EPYC).", "r²SCAN single point (36 atoms, 60 k-points): 29 s on 16 vCPUs (AMD EPYC).", "Together these used 14 vCPU-minutes."]}}